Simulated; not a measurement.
{"formula": "KH3Se2O6", "space_group": "Pbcn", "property": "band gap", "method": {"name": "HSE06, without phonons or spin–orbit coupling, but for the values that name the coupling", "program": "dft", "known_error": "In our tests on 19 crystals other than halides to which it gave over 6 eV, HSE06 missed the measured gap, mostly an edge of absorption, by 0.65 eV on average, and was usually too narrow."}, "values": {"band_gap_eV": 6.08, "gap_type": "direct", "valence_top_at": "Γ", "conduction_bottom_at": "Γ", "least_direct_gap_eV": 6.08, "band_gap_with_spin_orbit_eV": 6.08}, "measured": ["Measured: optical gap 4.88 eV (single crystal, 293 K, optical absorption edge).", "Measured: optical gap 4.9 eV (single crystal, 298 K, approximate value, optical absorption edge)."], "structure": {"cell": {"a": 15.927, "b": 6.075, "c": 6.246}, "sites": [["K", "4c", 0, 0.1815, 0.25], ["H", "4c", 0, 0.62, 0.25], ["H", "8d", 0.1751, 0.0649, 0.5356], ["Se", "8d", 0.1505, 0.3208, 0.7971], ["O", "8d", 0.0638, 0.3894, 0.6443], ["O", "8d", 0.1124, 0.1091, 0.9359], ["O", "8d", 0.2103, 0.1889, 0.5973]], "relaxed_in": "r²SCAN+rVV10", "starting_structure": "a calculated one from the Materials Project"}, "ground_state": {"method": "r²SCAN+rVV10", "program": "dft", "energy_above_hull_meV_per_atom": 0, "band_gap_eV": 5.02, "magnetic_order": "none"}, "notes_on_the_results": {"notes": ["Spin–orbit coupling doesn't change the gap in r²SCAN on this structure, and so is taken not to change HSE06's."]}, "run_times": {"this_property": ["HSE06 single point with band energies (48 atoms, 12 k-points, bands at 6 k-points): 94 s on 16 vCPUs (AMD EPYC).", "r²SCAN single point (48 atoms, 18 k-points): 41 s on 4 vCPUs (Intel Xeon).", "r²SCAN single point (48 atoms, 60 k-points): 14 s on 16 vCPUs (AMD EPYC).", "r²SCAN single point with band energies, 2 runs (48 atoms, 18 k-points): 10 s (bands at 4 k-points) and 29 s (bands at 48 k-points) on 16 vCPUs (AMD EPYC).", "r²SCAN+SOC single point with band energies (48 atoms, 18 k-points, with a search for the band edges over many further k-points): 35 s on 16 vCPUs (Intel Xeon).", "Together these used 51 vCPU-minutes.", "Of these, the runs added for a study of the band edges with spin–orbit coupling (methods run: r²SCAN, r²SCAN+SOC) used 26 vCPU-minutes.", "A calculation may also rest on runs that weren't added for it."]}}